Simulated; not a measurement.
{"formula": "Ba2InSbSe5", "space_group": "Cmc2_1", "property": "the band gap as a Kohn–Sham gap plus an explicit derivative discontinuity", "method": {"name": "the GLLB-SC potential, starting from the crystal as relaxed in r²SCAN+rVV10", "program": "GPAW 26.7.0", "run_in": "GLLB-SC", "in_general": "Kuisma and colleagues' potential (2010) models exact exchange, and jumps when an electron is added. It runs self-consistently on the ground state's structure, in any antiferromagnetic order, without spin–orbit coupling. Against measured gaps (Tran and Blaha's list, 2017), at measured cells, ours err by 0.35 eV without bias for 29 common s–p semiconductors. They average 0.8 eV too high for 19 wide-gap insulators, and 0.9 too low for four copper(I) compounds. GPAW gives the levels and the discontinuity, and our own scripts find the band edges. Any check in JDFTx uses pseudopotentials from an atomic solver of our own, since it can't read GPAW's files."}, "values": {"band_gap_in_GLLB-SC_in_eV": 1.55, "excess_of_the_least_direct_gap_over_the_band_gap_in_GLLB-SC_in_eV": 0.5}, "structure": {"cell": {"a": 4.304, "b": 19.022, "c": 13.157}, "sites": [["Ba", "4a", 0, 0.1134, 0], ["Ba", "4a", 0, 0.1297, 0.3788], ["In", "4a", 0, 0.4393, 0.2418], ["Sb", "4a", 0, 0.218, 0.6658], ["Se", "4a", 0, 0.0439, 0.6306], ["Se", "4a", 0, 0.2836, 0.0252], ["Se", "4a", 0, 0.3104, 0.3213], ["Se", "4a", 0, 0.3545, 0.687], ["Se", "4a", 0, 0.4963, 0.9121]], "relaxed_in": "r²SCAN+rVV10", "starting_structure": "a measured one from the Crystallography Open Database"}, "notes_on_the_results": {"notes": ["Band gap in GLLB-SC, by GPAW, on the structure that r²SCAN+rVV10 gave: 1.55 eV, indirect, from a point near k = (0.27, 0.95, 0.01) to Γ. The least direct gap is 2.05 eV, at Γ. Here k is in the reciprocal axes of the conventional cell.", "The Kohn–Sham levels lie 1.10 eV apart, and the derivative discontinuity raises the empty ones by 0.46 eV.", "Band gap in r²SCAN+rVV10 itself, by our DFT code in the ground state: 1.12 eV, indirect, from a point near k = (0.27, 0.95, 0.01) to Γ."]}, "run_times": {"this_calculation": ["GPAW, GLLB-SC ground state and band-edge search (18 atoms, 20 k-points): 14 min on 16 vCPUs (Intel Xeon)."]}}